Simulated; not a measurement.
{"formula": "Li4Fe5Sb3O16", "space_group": "Cm", "property": "electric field gradients and quadrupole couplings", "method": {"name": "r²SCAN+U (U = 2.5 eV on Fe)", "program": "dft", "known_error": "In our tests on 74 crystals, none a known magnet or with a U, 83 quadrupole couplings lay typically 10% from the measured ones, but small ones can be far off, and in four salts with nearly degenerate d orbitals Fe's Mössbauer splittings were mostly 1.6 to 3 times too large."}, "notes": ["The gradients are for atoms at rest. Vzz is the tensor's principal value of largest size. A coupling is the size of eQVzz/h, for the isotope's tabulated quadrupole moment Q (Stone, IAEA, INDC(NDS)-0833, 2021). A site's number counts its element's sites in the structure's order.", "Spin–orbit coupling is left out, which can move the gradients at and beside Sb. In our tests it moved some heavy elements' by next to nothing, and Bi's in Bi₂Se₃ by over half.", "The gradients are those of the magnetic state, whose order, uneven filling of the orbitals or slight distortion can give a site a gradient or an asymmetry that the structure's symmetry forbids. Where it makes a site's atoms differ, the largest is given. An NQR line leaves out the hyperfine field of that order, which would split it.", "The remaining notes are on the crystal's structure and ground state.", "In our tests on oxides, the gap in r²SCAN with a U missed measured ones by 0.5 eV on average, and was about as often too wide as too narrow.", "r²SCAN+U can choose the wrong magnetic order, or give one to a crystal that really has none."], "caution": "Some of these results are doubtful; see the notes after them.", "structure": {"cell": {"a": 10.542, "b": 6.045, "c": 9.683, "beta": 90.21}, "sites": [["Li", "2a", 0, 0, 0], ["Li", "2a", 0.0048, 0, 0.5102], ["Li", "2a", 0.331, 0, 0.6199], ["Li", "2a", 0.6659, 0, 0.1048], ["Fe", "2a", 0.1561, 0, 0.2855], ["Fe", "2a", 0.3139, 0, -0.0004], ["Fe", "2a", 0.6442, 0, 0.5154], ["Fe", "4b", 0.077, 0.2566, 0.7879], ["Sb", "2a", 0.8216, 0, 0.7892], ["Sb", "4b", 0.405, 0.2467, 0.2845], ["O", "2a", 0.156, 0, 0.9056], ["O", "2a", 0.3316, 0, 0.3998], ["O", "2a", 0.4764, 0, 0.164], ["O", "2a", 0.5125, 0, 0.6718], ["O", "2a", 0.6624, 0, 0.9025], ["O", "2a", 0.8295, 0, 0.3964], ["O", "2a", 0.9798, 0, 0.1796], ["O", "2a", 0.9889, 0, 0.694], ["O", "4b", 0.059, 0.2419, 0.3962], ["O", "4b", 0.2382, 0.2742, 0.6723], ["O", "4b", 0.2585, 0.2268, 0.1605], ["O", "4b", 0.4077, 0.2613, 0.905]], "relaxed_in": "r²SCAN+U (U = 2.5 eV on Fe)", "starting_structure": "a calculated one from the Materials Project"}, "values": {"sites": {"Li1": {"Vzz_1e21_V_per_m2": -0.132, "asymmetry": 0.14, "isotope": "7Li", "quadrupole_coupling_size_MHz": 0.127, "highest_NQR_line_MHz": 0.064}, "Li2": {"Vzz_1e21_V_per_m2": 0.24, "asymmetry": 0.43, "isotope": "7Li", "quadrupole_coupling_size_MHz": 0.23, "highest_NQR_line_MHz": 0.119}, "Li3": {"Vzz_1e21_V_per_m2": 0.131, "asymmetry": 0.2, "isotope": "7Li", "quadrupole_coupling_size_MHz": 0.127, "highest_NQR_line_MHz": 0.064}, "Li4": {"Vzz_1e21_V_per_m2": 0.031, "asymmetry": 0.49, "isotope": "7Li", "quadrupole_coupling_size_MHz": 0.03, "highest_NQR_line_MHz": 0.016}, "Fe1": {"Vzz_1e21_V_per_m2": 19.1, "asymmetry": 0.33}, "Fe2": {"Vzz_1e21_V_per_m2": -2.99, "asymmetry": 0.4}, "Fe3": {"Vzz_1e21_V_per_m2": 18.7, "asymmetry": 0.07}, "Fe4": {"Vzz_1e21_V_per_m2": 4.16, "asymmetry": 0.83}, "Sb1": {"Vzz_1e21_V_per_m2": 5.19, "asymmetry": 0.41, "Vzz_axis": "at 74° to its shortest bond (to O)", "isotope": "121Sb", "quadrupole_coupling_size_MHz": 68.1, "highest_NQR_line_MHz": 19.8}, "Sb2": {"Vzz_1e21_V_per_m2": -15.5, "asymmetry": 0.64, "Vzz_axis": "towards a neighbouring O", "isotope": "121Sb", "quadrupole_coupling_size_MHz": 204, "highest_NQR_line_MHz": 57.2}, "O1": {"Vzz_1e21_V_per_m2": -4.75, "asymmetry": 0.6, "isotope": "17O", "quadrupole_coupling_size_MHz": 2.94, "highest_NQR_line_MHz": 0.832}, "O2": {"Vzz_1e21_V_per_m2": -7.19, "asymmetry": 0.8, "isotope": "17O", "quadrupole_coupling_size_MHz": 4.45, "highest_NQR_line_MHz": 1.22}, "O3": {"Vzz_1e21_V_per_m2": -7.25, "asymmetry": 0.58, "isotope": "17O", "quadrupole_coupling_size_MHz": 4.49, "highest_NQR_line_MHz": 1.27}, "O4": {"Vzz_1e21_V_per_m2": -2.72, "asymmetry": 0.11, "isotope": "17O", "quadrupole_coupling_size_MHz": 1.68, "highest_NQR_line_MHz": 0.503}, "O5": {"Vzz_1e21_V_per_m2": 5.42, "asymmetry": 0.34, "isotope": "17O", "quadrupole_coupling_size_MHz": 3.35, "highest_NQR_line_MHz": 0.984}, "O6": {"Vzz_1e21_V_per_m2": -8.75, "asymmetry": 0.66, "isotope": "17O", "quadrupole_coupling_size_MHz": 5.41, "highest_NQR_line_MHz": 1.51}, "O7": {"Vzz_1e21_V_per_m2": -7.08, "asymmetry": 0.97, "isotope": "17O", "quadrupole_coupling_size_MHz": 4.38, "highest_NQR_line_MHz": 1.16}, "O8": {"Vzz_1e21_V_per_m2": 5.83, "asymmetry": 0.55, "isotope": "17O", "quadrupole_coupling_size_MHz": 3.61, "highest_NQR_line_MHz": 1.03}, "O9": {"Vzz_1e21_V_per_m2": 9.4, "asymmetry": 0.41, "isotope": "17O", "quadrupole_coupling_size_MHz": 5.82, "highest_NQR_line_MHz": 1.69}, "O10": {"Vzz_1e21_V_per_m2": 7.37, "asymmetry": 0.64, "isotope": "17O", "quadrupole_coupling_size_MHz": 4.56, "highest_NQR_line_MHz": 1.28}, "O11": {"Vzz_1e21_V_per_m2": 8.32, "asymmetry": 0.4, "isotope": "17O", "quadrupole_coupling_size_MHz": 5.15, "highest_NQR_line_MHz": 1.5}, "O12": {"Vzz_1e21_V_per_m2": -7.43, "asymmetry": 0.89, "isotope": "17O", "quadrupole_coupling_size_MHz": 4.6, "highest_NQR_line_MHz": 1.24}}}, "ground_state": {"method": "r²SCAN+U", "program": "dft", "energy_above_hull_meV_per_atom": 62, "magnetic_order": "ferrimagnetic", "kind_of_order_is_decided_in_this_method": false}, "notes_on_the_results": {"notes": ["By Löwdin's projections, Sb1's p orbital along the axis of Vzz holds 0.59 electrons, and the two across it 0.62 each on average; Sb2's p orbital along the axis of Vzz holds 0.62 electrons, and the two across it 0.59 each on average. These counts move charge from anions to cations, so they compare only between sites with like neighbours, and to about 0.03 electron. In our tests an imbalance of under 0.2 electron followed the gradient poorly.", "Where the asymmetry is near 1, Vzz's sign and axis say little.", "The remaining notes are on the crystal's structure and ground state.", "The magnetic order is undecided, since the lowest states are too close to rank with confidence.", "The electrons with a U may settle in several states, and this is the lowest that a search found in this cell."]}, "run_times": {"this_property": ["r²SCAN+U single point with electric field gradients (28 atoms, 144 k-points, spin-polarised): 1.9 min on 16 vCPUs (Intel Xeon).", "r²SCAN+U single point (28 atoms, 144 k-points, spin-polarised): 1.8 min on 16 vCPUs (Intel Xeon).", "Together these used 59 vCPU-minutes."]}}